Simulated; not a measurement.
{"formula": "C20H17NO8S2", "space_group": "P1", "property": "spin–orbit splittings at the band edges", "method": {"name": "r²SCAN with spin–orbit coupling", "program": "dft", "known_error": "In our tests on 11 semiconductors with no atom heavier than tellurium, r²SCAN's split-off energies were typically 5% under the measured ones (in Carrier and Wei, arXiv:cond-mat/0403409), while its gaps are usually too narrow, and its spin splittings have had only one test against measurement (Sakano et al., arXiv:1205.3005)."}, "notes": ["The bands, and so the gap, were made self-consistent with spin–orbit coupling, with no atom moved.", "Coordinates of k are in the reciprocal axes of the conventional cell.", "The remaining notes are on the crystal's structure and ground state.", "In a crystal of molecules, the gap in r²SCAN+rVV10 was typically 35 to 45% narrower than by G₀W₀ in our tests."], "caution": "The crystal's structure or ground state is in some doubt; see the notes after the results.", "structure": {"cell": {"a": 7.465, "b": 8.05, "c": 8.665, "alpha": 94.41, "beta": 102.74, "gamma": 100.13}, "sites": [["C", "1a", 0, 0, 0], ["C", "1a", 0.0137, 0.9234, 0.8553], ["C", "1a", 0.2488, 0.6433, 0.2569], ["C", "1a", 0.2927, 0.4845, 0.2279], ["C", "1a", 0.3344, 0.7794, 0.1932], ["C", "1a", 0.4226, 0.461, 0.139], ["C", "1a", 0.4603, 0.7585, 0.0987], ["C", "1a", 0.4741, 0.2855, 0.7124], ["C", "1a", 0.5057, 0.5987, 0.075], ["C", "1a", 0.5071, 0.5923, 0.6608], ["C", "1a", 0.5455, 0.9065, 0.0263], ["C", "1a", 0.5565, 0.4341, 0.6394], ["C", "1a", 0.5889, 0.7307, 0.5968], ["C", "1a", 0.6846, 0.4147, 0.5466], ["C", "1a", 0.7209, 0.7088, 0.5097], ["C", "1a", 0.7681, 0.551, 0.4823], ["C", "1a", 1.005, 0.2669, 0.8879], ["C", "1a", 1.0156, 0.1875, 0.7431], ["C", "1a", 0.9978, 0.1719, 0.0143], ["C", "1a", 1.0221, 0.016, 0.726], ["H", "1a", -0.0097, 0.9269, 0.0985], ["H", "1a", 0.1503, 0.6605, 0.3285], ["H", "1a", 0.305, 0.9045, 0.2187], ["H", "1a", 0.3872, 0.322, 0.7898], ["H", "1a", 0.3883, 0.1854, 0.6197], ["H", "1a", 0.4028, 0.6071, 0.7273], ["H", "1a", 0.4588, 0.3373, 0.1222], ["H", "1a", 0.436, -0.0377, -0.0447], ["H", "1a", 0.5854, 0.2308, 0.7823], ["H", "1a", 0.6322, 0.8682, 0.9495], ["H", "1a", 0.5501, 0.8534, 0.6124], ["H", "1a", 0.6087, 0.5831, 0.0071], ["H", "1a", 0.6318, 1.0061, 0.1193], ["H", "1a", 0.7176, 0.2908, 0.5234], ["H", "1a", 0.8693, 0.5354, 0.4129], ["H", "1a", 1.0009, 0.401, 0.9022], ["H", "1a", 1.0218, 0.2577, 0.6422], ["O", "1a", 0.0346, 0.9398, 0.5818], ["O", "1a", 0.106, 0.3646, 0.4315], ["O", "1a", 0.123, 0.6901, 0.7704], ["O", "1a", 0.2772, 0.1759, 0.3039], ["O", "1a", 0.7392, 1.0191, 0.4377], ["O", "1a", 0.9084, 0.8306, 0.3073], ["O", "1a", 0.9229, 0.6554, 0.9185], ["O", "1a", 0.9817, 0.2502, 0.1579], ["N", "1a", 0.0196, 0.7428, 0.8457], ["S", "1a", 0.1745, 0.3106, 0.2983], ["S", "1a", 0.8397, 0.883, 0.4407]], "relaxed_in": "r²SCAN+rVV10", "starting_structure": "a measured one from the Crystallography Open Database"}, "values": {"r²SCAN_gap_without_the_coupling_eV": 2.8, "r²SCAN_gap_with_the_coupling_eV": 2.8, "valence_top_at": "zone-boundary point k = (0.5, 0, −0.5)", "conduction_bottom_at": "zone-boundary point k = (−0.5, 0.5, 0.5)", "valence_spin_splitting_meV": 0, "valence_spin_splitting_coefficient_α_eV_Å": "under 0.05", "conduction_spin_splitting_meV": 0, "conduction_spin_splitting_coefficient_α_eV_Å": "under 0.05"}, "ground_state": {"method": "r²SCAN+rVV10", "program": "dft", "energy_above_hull_meV_per_atom": 325, "magnetic_order": "none"}, "notes_on_the_results": {"notes": ["Without the coupling, neither edge is a threefold level that lies clear of the other bands, so no split-off energy is given.", "Spins at the valence edge: the band's two branches lie within 1 meV of each other. Near the zone-boundary point k = (0.5, 0, −0.5) they have no splitting that is linear in k, or one with a coefficient under 0.05 eV Å.", "Spins at the conduction edge: the band's two branches lie within 1 meV of each other. Near the zone-boundary point k = (−0.5, 0.5, 0.5) they have no splitting that is linear in k, or one with a coefficient under 0.05 eV Å.", "The remaining notes are on the crystal's structure and ground state.", "The crystal's relaxation moved far from the starting structure.", "Its volume ends 8% smaller than in the measured structure from which it began. The calculation leaves out thermal and zero-point expansion."]}, "run_times": {"this_property": ["r²SCAN single point, 2 runs (48 atoms): 14 s (3×3×3 k-mesh) and 60 s (96 k-points) on 16 vCPUs (Intel Xeon).", "r²SCAN single point with band energies, 3 runs (48 atoms, 3×3×3 k-mesh): from 28 s (bands at 30 k-points) to 57 s (bands at 68 k-points) on 16 vCPUs (Intel Xeon), summing to 2.3 min.", "r²SCAN+SOC single point with band energies (48 atoms, 3×3×3 k-mesh, with a search for the band edges over many further k-points): 2.6 min on 16 vCPUs (Intel Xeon).", "Together these used 98 vCPU-minutes."]}}